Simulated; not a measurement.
{"formula": "BaZn(BO3)F", "space_group": "P-6", "property": "point defect", "of": {"defect": "S on F's site"}, "method": {"name": "HSE06 supercell at one k-point, with the atoms held where r²SCAN left them after a search in PBEsol, and corrected for its size", "program": "VASP 6.6.1, with our DFT code for the band gap and the permittivities, and pydefect 0.10.1 for the correction", "known_error": "Only two deep acceptors' levels were checked, which were 0.06 and 0.13 eV deeper than measured; it binds localised holes less deeply than our study in r²SCAN, by up to 2 eV in the widest gaps."}, "notes": ["Charges from +3 to −1 were calculated, in a supercell of 56 atoms whose images lie 10.0 Å apart. There, at one mean-value k-point, away from Γ, VASP relaxed 16 defect structures with PBEsol, and then, with r²SCAN, the best at each charge that the defect held. A relaxation stops, often at its first step in the second functional, once it is predicted to gain under 4 meV more in the first or 8 meV in the second, and that gain is counted. One that runs out of steps may have up to 50 meV left. The size correction (after Kumagai and Oba) uses a static permittivity of 8.9 to 11.7 by axis.", "VASP then ran HSE06 on six of the defect's structures and on the perfect cell, with the atoms held. Those are the states that were stable in r²SCAN or might become so, and the hybrid hasn't tested any other charge. The valence-band top is the perfect cell's highest level, moved by r²SCAN's step from its k-point to the true top, and the gap of 5.5 eV is HSE06's by our DFT code.", "Only the nearest neighbours are listed, so longer bonds may be left out.", "The remaining notes are on the crystal's structure and ground state.", "The gap in r²SCAN is typically 20 to 30% too narrow, by our tests."], "caution": "Some of these results are doubtful; see the notes after them.", "values": {"host_band_gap_eV": 5.47, "stable_charges": [3, 1, -1], "transition_levels": [{"charges": "+3/+1", "above_valence_band_eV": 0.97, "below_conduction_band_eV": 4.5}, {"charges": "+1/-1", "above_valence_band_eV": 2.12, "below_conduction_band_eV": 3.36}]}, "structure": {"cell": {"a": 5.062, "c": 4.294}, "sites": [["Ba", "1a", 0, 0, 0], ["Zn", "1d", "1/3", "2/3", 0.5], ["B", "1f", "2/3", "1/3", 0.5], ["O", "3k", 0.3837, 0.074, 0.5], ["F", "1c", "1/3", "2/3", 0]], "relaxed_in": "r²SCAN", "starting_structure": "a measured one from the Crystallography Open Database"}, "ground_state": {"method": "r²SCAN", "program": "our DFT code", "energy_above_hull_meV_per_atom": 8, "magnetic_order": "none"}, "notes_on_the_results": {"notes": ["As the Fermi level rises through the gap, the defect's charge goes from +3 to +1, then −1. (+3/+1) lies 0.97 eV above the valence-band top and 4.50 eV below the conduction-band bottom. It takes more than one electron at once (negative U), and there the charge +2 lies 0.53 eV higher. (+1/−1) lies 2.12 eV above the valence-band top and 3.36 eV below the conduction-band bottom. It takes more than one electron at once (negative U), and there the charge 0 lies 0.44 eV higher.", "Counting from the valence-band top, the study from r²SCAN's energies, in the same gap, has (+3/+1) at 0.92 eV; (+1/0) at 1.99 eV; (0/−1) at 2.04 eV. That study's energy at a charge of 0 isn't plain r²SCAN's, whose self-interaction tends to spread a carrier. The trapped hole's energy is taken from its orbital, as calculated in the same structure without that carrier.", "At a charge of −1, it has 2 Zn at 2.30 Å and 3 Ba at 2.91 to 3.27 Å, where F had 2 Zn at 2.15 Å and 3 Ba at 2.92 Å, and lies 0.5 Å off the site, and 2 O atoms have moved 0.8 Å away from the defect's site. At a charge of +1, it has 1 O at 1.70 Å, 1 Zn at 2.24 Å and 2 Ba at 3.03 Å, where F had 2 Zn at 2.15 Å and 3 Ba at 2.92 Å (of which 1 Ba is now 3.71 Å away and 1 Zn is now 2.63 Å away), and lies 0.8 Å off the site, and one O atom has moved 1.3 Å off its site. At a charge of +3, it has 2 O at 1.64 Å and 2 Ba at 3.03 to 3.10 Å, where F had 2 Zn at 2.15 Å and 3 Ba at 2.92 Å (of which 1 Ba is now 3.99 Å away and 2 Zn are now 2.70 Å away), and lies 1.0 Å off the site, and 2 O atoms have moved 0.9 Å towards the defect's site.", "At a charge of +3, HSE06 leaves a force of 0.8 eV/Å, net of any in the perfect cell, on an atom, so that state might gain up to some tenths of an eV by relaxing. With self-interaction taken out, the study in r²SCAN traps a hole 2.04 eV from the valence-band top, at a charge of 0. Methods can differ by half an eV or more on such a carrier, even on one structure.", "HSE06 often makes so wide a gap too narrow, by a few tenths of an eV or, in the widest, by over 2 eV, so levels may lie further from one edge or both than is given, and one just inside the true gap may be missed."]}, "run_times": {"this_property": ["Our DFT code, r²SCAN single point (7 atoms, 150 k-points): 5 s on 4 vCPUs (Intel Xeon 6975P-C).", "Our DFT code, HSE06 single point with band energies (7 atoms, 80 k-points, bands at 3 k-points): 20 s on 16 vCPUs (AMD EPYC).", "Our DFT code, r²SCAN single point with band energies (7 atoms, 252 k-points, bands at 4 k-points): 7 s on 4 vCPUs (AMD EPYC).", "Our DFT code, r²SCAN DFPT Γ-point phonons, permittivity and Born charges with their ground state (7 atoms, 150 k-points, further k-points of its own for the field's response): 10 s on 16 vCPUs (AMD EPYC).", "pydefect, finite-size charge corrections, 26 runs: 2 to 5 s each on 4 vCPUs, summing to 74 s.", "Its runs, timed or not, include those on the perfect crystal, and the semilocal search for the defect's structures."]}}